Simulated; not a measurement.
{"formula": "Mg3Fe2O5", "space_group": "P-1", "property": "electric field gradients and quadrupole couplings", "method": {"name": "r²SCAN+U (U = 2.5 eV on Fe)", "program": "dft", "known_error": "In our tests on 74 crystals, none a known magnet or with a U, 83 quadrupole couplings lay typically 10% from the measured ones, but small ones can be far off, and in four salts with nearly degenerate d orbitals Fe's Mössbauer splittings were mostly 1.6 to 3 times too large."}, "notes": ["The gradients are for atoms at rest. Vzz is the tensor's principal value of largest size. A coupling is the size of eQVzz/h, for the isotope's tabulated quadrupole moment Q (Stone, IAEA, INDC(NDS)-0833, 2021). A site's number counts its element's sites in the structure's order.", "The gradients are those of the magnetic state, whose order, uneven filling of the orbitals or slight distortion can give a site a gradient or an asymmetry that the structure's symmetry forbids. Where it makes a site's atoms differ, the largest is given. An NQR line leaves out the hyperfine field of that order, which would split it.", "The remaining notes are on the crystal's structure and ground state.", "The crystal's structure is within 0.1 Å of space group C2/m.", "In our tests on oxides, the gap in r²SCAN with a U missed measured ones by 0.5 eV on average, and was about as often too wide as too narrow.", "r²SCAN+U can choose the wrong magnetic order, or give one to a crystal that really has none."], "caution": "Some of these results are doubtful; see the notes after them.", "structure": {"cell": {"a": 4.204, "b": 5.233, "c": 5.254, "alpha": 80.08, "beta": 65.77, "gamma": 66.64}, "sites": [["Mg", "1a", 0, 0, 0], ["Mg", "2i", 0.2025, 0.3952, 0.1967], ["Fe", "2i", 0.4016, 0.7956, 0.4025], ["O", "1d", 0.5, 0, 0], ["O", "2i", 0.0914, 0.2129, 0.6031], ["O", "2i", 0.2897, 0.6112, 0.8141]], "relaxed_in": "r²SCAN+U (U = 2.5 eV on Fe)", "starting_structure": "a calculated one from the Materials Project"}, "values": {"sites": {"Mg1": {"Vzz_1e21_V_per_m2": 0.8, "asymmetry": 0.6, "Vzz_axis": "towards a neighbouring O", "isotope": "25Mg", "quadrupole_coupling_size_MHz": 3.85, "highest_NQR_line_MHz": 1.09}, "Mg2": {"Vzz_1e21_V_per_m2": -0.27, "asymmetry": 0.83, "Vzz_axis": "towards a neighbouring O", "isotope": "25Mg", "quadrupole_coupling_size_MHz": 1.29, "highest_NQR_line_MHz": 0.351}, "Fe": {"Vzz_1e21_V_per_m2": 18.1, "asymmetry": 0.24}, "O1": {"Vzz_1e21_V_per_m2": 2.93, "asymmetry": 0.28, "isotope": "17O", "quadrupole_coupling_size_MHz": 1.81, "highest_NQR_line_MHz": 0.536}, "O2": {"Vzz_1e21_V_per_m2": 2.46, "asymmetry": 0.53, "isotope": "17O", "quadrupole_coupling_size_MHz": 1.52, "highest_NQR_line_MHz": 0.436}, "O3": {"Vzz_1e21_V_per_m2": -0.98, "asymmetry": 0.64, "isotope": "17O", "quadrupole_coupling_size_MHz": 0.606, "highest_NQR_line_MHz": 0.17}}}, "ground_state": {"method": "r²SCAN+U", "program": "dft", "energy_above_hull_meV_per_atom": 16, "magnetic_order": "antiferromagnetic"}, "notes_on_the_results": {"notes": ["Where the asymmetry is near 1, Vzz's sign and axis say little.", "The remaining notes are on the crystal's structure and ground state.", "Learned potentials relaxed some other structures of this formula and put them higher, and DFT didn't calculate them, so one may still be lower.", "The lowest calculated mixture of competing phases rests on the fitted energy of Fe, with which that metal's compounds are usually off by 0.1 eV for each of its atoms, and seldom by over 0.3. Alloys and other metal-rich compounds of Fe are left out in r²SCAN+U, and one of them might lower the mixture.", "The electrons with a U may settle in several states, and this is the lowest that a search found in this cell."]}, "run_times": {"this_property": ["r²SCAN+U single point with electric field gradients (20 atoms, 320 k-points, spin-polarised): 34 s on 16 vCPUs (AMD EPYC)."]}}